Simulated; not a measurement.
{"formula": "Ti5NbRh4", "space_group": "P4/mmm", "property": "relaxed structure and formation energy", "method": {"name": "r²SCAN", "program": "dft", "known_error": "On alloys and other crystals with few anions or none in our tests, it missed measured formation enthalpies by 0.05 eV per atom and volumes by 1.5% on average. Its competing phases and elements may have used any of our builds. Put on one zero, their energies agreed within 0.13 meV per atom in nine of ten, but about one magnetic run in fifty ended in another state."}, "notes": ["The hull is built from a list of measured and predicted phases of these elements, in the same method. Most of those were relaxed by a learned potential and then loosely by DFT, which in a few left the potential's cell as it was.", "In our tests the cohesive energies of 22 transition metals missed by 0.4 eV per atom on average, and a compound carries its elements' errors in proportion.", "The states at the Fermi level are averaged over about 0.1 eV.", "A label such as Ti1 counts that element's sites, in the structure's order.", "The formation energy is relative to ω-Ti (lower in r²SCAN than its usual form), bcc Nb and fcc Rh.", "Our list of phases has no other structure of this formula, so none was compared."], "structure": {"cell": {"a": 3.138, "c": 15.463}, "sites": [["Ti", "1a", 0, 0, 0], ["Ti", "2g", 0, 0, 0.1946], ["Ti", "2g", 0, 0, 0.3926], ["Nb", "1d", 0.5, 0.5, 0.5], ["Rh", "2h", 0.5, 0.5, 0.0968], ["Rh", "2h", 0.5, 0.5, 0.2886]], "relaxed_in": "r²SCAN", "before_relaxation": {"source": "a guess, made by putting other elements into a known structure and scaling its cell", "space_group": "P4/mmm", "cell": {"a": 3.087, "c": 16.275}, "sites": [["Ti", "1a", 0, 0, 0], ["Ti", "2g", 0, 0, 0.1888], ["Ti", "2g", 0, 0, 0.3764], ["Nb", "1d", 0.5, 0.5, 0.5], ["Rh", "2h", 0.5, 0.5, 0.0954], ["Rh", "2h", 0.5, 0.5, 0.2813]]}}, "values": {"formation_energy_eV_per_atom": -0.654, "energy_above_hull_meV_per_atom": 50, "cohesive_energy_eV_per_atom": 5.82, "band_gap_eV": 0.0, "states_at_fermi_level_per_eV_per_atom": 0.95, "unenhanced_sommerfeld_coefficient_mJ_per_K2_per_mol_of_atoms": 2.23, "density_g_per_cm3": 8.11, "volume_Å3_per_atom": 15.22, "magnetic_order": "none", "dimensions_of_bonding": 3, "is_polar": false, "nearest_neighbours_Å": {"Ti–Rh": 2.65, "Ti–Nb": 2.77}, "neighbours": {"Ti1": "8 Rh at 2.68 Å and 6 Ti (2 at 3.01 and 4 at 3.14 Å)", "Ti2": "8 Rh (4 at 2.65 and 4 at 2.68 Å) and 6 Ti (1 at 3.01, 1 at 3.06 and 4 at 3.14 Å)", "Ti3": "4 Rh at 2.74 Å, 4 Nb at 2.77 Å and 6 Ti (1 at 3.06, 4 at 3.14 and 1 at 3.32 Å)", "Nb": "8 Ti at 2.77 Å, 4 Nb at 3.14 Å and 2 Rh at 3.27 Å", "Rh1": "8 Ti at 2.68 Å and 6 Rh (1 at 2.97, 1 at 2.99 and 4 at 3.14 Å)", "Rh2": "8 Ti (4 at 2.65 and 4 at 2.74 Å), 5 Rh (1 at 2.97 and 4 at 3.14 Å) and 1 Nb at 3.27 Å"}, "lowest_mixture_of_other_formulas": [{"formula": "Ti6NbRh5", "space_group": "Immm", "share_of_atoms": 0.88, "formation_energy_eV_per_atom": -0.727, "structure_is_from": "Alexandria"}, {"formula": "Ti2Rh", "space_group": "I4/mmm", "share_of_atoms": 0.09, "formation_energy_eV_per_atom": -0.667, "structure_is_from": "the Materials Project"}, {"formula": "Nb8Rh", "space_group": "I4/mmm", "share_of_atoms": 0.03, "formation_energy_eV_per_atom": -0.157, "structure_is_from": "OQMD"}], "energy_above_that_mixture_meV_per_atom": 50}, "notes_on_the_results": {"notes": ["DFT reaches this structure both by itself and after a learned potential has taken the relaxation's first steps. No distortion of lower symmetry was looked for, except any that an order of spins or orbitals brings, so the crystal may be unstable against one.", "No lower state came from starting with parallel or opposed spins. The first, coarse run had moments, which died in the relaxation."]}, "run_times": {"relaxation_and_ground_state": ["The learned potential PET-MAD, first guess at the structure, which DFT may not use (10 atoms): 13 s on 4 vCPUs (AMD EPYC).", "r²SCAN single point, 16 runs (10 atoms): from 6 s (256 k-points, light settings) to 22 s (576 k-points) on 4 vCPUs, summing to 4.4 min.", "r²SCAN single point, 4 runs (20 atoms, 128 k-points, spin-polarised, light settings): 11 to 16 s each on 16 vCPUs (AMD EPYC), summing to 53 s.", "r²SCAN relaxation, 2 runs (10 atoms, 288 k-points, spin-polarised, 6 steps): 17 to 18 s each on 16 vCPUs (AMD EPYC).", "r²SCAN relaxation (10 atoms, 98 k-points, 7 steps): 9 s on 4 vCPUs (AMD EPYC).", "r²SCAN single point with band energies (10 atoms, 324 k-points, bands at 162 k-points): 9 s on 16 vCPUs (AMD EPYC).", "Together these used 45 vCPU-minutes."]}}